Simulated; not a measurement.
{"material": "amorphous SiO₂/largely crystalline HfO₂ with an oxide layer of 75% Al and 25% Hg", "family": "dipole layers between amorphous silica and largely crystalline hafnia", "design": {"dopant": "Al", "codopant": "Hg", "share": 25}, "added_cations_1e14_per_cm2": {"Al": 5.44, "Hg": 1.81}, "method": "Learned potentials made this structure. NEP89 quenched the two films, and PET-MAD relaxed them, and then, with every mass set to 25 u, melted the middle of the stack at 5000 K, held it at 3200 K for 4.5 ps, cooled it to 1400 K in 9 ps and then to 100 K, and relaxed it. r²SCAN at 500 eV (PAW, Γ point, dipole correction) then relaxed it for up to 12 steps, towards 0.12 eV/Å. Atoms tagged 0 stayed where the potentials put them, and those tagged 2 moved as one body. The undoped stacks' and crystalline oxides' values were calculated beforehand in the DFT code, with the same PAW files. A threshold shift is the vacuum step of a blank, which is the same stack with a layer of HfO₂, less this stack's.", "check_against_measurements": "This method missed its check: for six elements, differences between mean shifts were 0.32 V off, where 0.25 was allowed and predicting no change gives 0.44. That supports a large change's direction, and not its size. The other quantities are unchecked. Measured with Al alone, in other stacks: +40 mV for each 10¹⁴/cm² (Suarez-Segovia et al., IEEE Electron Device Letters), and +0.12 V for 0.56 nm of its oxide (Zheng et al., IEEE Transactions on Electron Devices, 2022). No measured shift was compared for Hg.", "limits": "There is no silicon channel, gate metal or fixed charge, and the layer was put at the interface by hand. The potentials have no explicit long-range electrostatics. PET-MAD's energies favour large dipoles more than r²SCAN's do, so it probably exaggerates differences between layers. The slab's free faces can set its gap. The melt's height is fixed by an assumed volume for each oxide, which the added thickness mostly repeats.", "note": "This is one small glass. Its step scatters from glass to glass by 0.6 to 1.2 V, depending on the layer, so only the mean of many is a prediction. A state's shares are as the DFT code divides it among the atoms, and another division would give other shares.", "zero_of_the_shifts": "The blank only adds HfO₂ to HfO₂, which should shift nothing, yet its vacuum step lies 0.26 ± 0.05 V from that of the stack with no layer, for an unknown cause. So the zero of these shifts is unsure by about that much, and those from the blank were mostly more negative than the measured ones.", "threshold_shift_of_all_cells_V": {"mean": -0.363, "standard_error": 0.088, "cells": 101, "mean_from_the_stack_with_no_layer": -0.082}, "r2SCAN": {"vacuum_step_hafnia_less_silica_eV": -0.876, "slab_gap_eV": 3.523, "highest_filled_state_shares": {"O": 0.95, "Si": 0.0, "Hf": 0.05, "Al": 0.0, "Hg": 0.0}, "lowest_empty_state_shares": {"O": 0.5, "Si": 0.01, "Hf": 0.12, "Al": 0.02, "Hg": 0.35}, "threshold_shift_V": -0.985, "largest_force_left_eV_per_angstrom": 0.097, "dopants": {"Al": {"effective_coordination_number": 4.12, "oxygen_bond_angstrom": 1.799, "share_of_its_oxygens_on_Si": 0.21, "share_of_its_oxygens_on_Hf": 0.74}, "Hg": {"effective_coordination_number": 2.45, "oxygen_bond_angstrom": 2.056, "share_of_its_oxygens_on_Si": 0.33, "share_of_its_oxygens_on_Hf": 0.67}}, "Si_O_Si_bridges": 43, "oxygens_on_one_Si": 9, "O_O_bonds": 0}, "structure_from_the_learned_potentials": {"cell_angstrom": [10.5, 10.5, 28.0], "elements": "O O O O Si O Si O O O O O Si O O Si Si Si O Si Si O O O Si O Si O O Si O O O Si O O O O O Si Si O O Si O O O O O Si Si O O O O O O Si Si O Si O O O Si Si O O Si O O Si O Hf Hf O O O O O O O O O O O O Hf O O Hf Hf O O O Hf Hf O O Hf O Hf Hf O Hf Hf Hf Hf O O Hf O Hf O O O O O O O O O O Hf O O O O Hf Hf Hf Hf O O O O Hf O Hf O O Hf O O O O Al Al Hg Al O Al O Hg O O O O Al Al O O O", "tags": "0100111100100001010001101111000100100000111011001000101111110001101011012121122222111221122212221112111211211122221211112111212221121222222121111111111111111111111", "positions_angstrom": [[7.958, 3.794, 7.361], [6.317, 8.878, 9.768], [5.118, 6.359, 5.061], [9.864, 5.05, 5.81], [3.045, 9.326, 9.387], [0.719, 2.895, 9.452], [3.113, 4.259, 10.821], [5.681, 8.861, 12.463], [9.252, 0.925, 7.512], [0.346, 1.408, 5.379], [4.642, 4.119, 11.348], [6.62, 9.999, 7.375], [1.799, 3.466, 8.323], [5.679, 4.941, 7.15], [5.818, 0.955, 5.202], [0.9, 8.984, 11.218], [1.825, 1.175, 6.057], [5.38, 8.271, 10.989], [1.164, 7.209, 6.268], [4.845, 2.131, 5.753], [5.746, 4.946, 5.517], [6.335, 3.711, 9.4], [6.743, 2.383, 11.564], [1.703, 10.051, 6.062], [0.605, 2.93, 11.081], [3.87, 8.306, 10.375], [7.446, 6.358, 11.221], [7.254, 4.817, 11.627], [5.318, 7.782, 7.391], [0.31, 5.913, 6.842], [3.46, 8.271, 5.716], [2.392, 5.701, 11.121], [8.858, 8.914, 8.541], [5.643, 9.071, 8.324], [1.962, 8.161, 12.118], [2.117, 8.838, 8.141], [7.311, 4.863, 5.052], [4.976, 3.59, 5.001], [1.847, 2.175, 7.345], [2.095, 8.552, 6.543], [9.448, 7.52, 9.146], [10.28, 9.638, 12.236], [8.242, 0.928, 13.082], [9.296, 1.217, 5.883], [10.492, 8.098, 15.209], [3.101, 3.926, 9.196], [4.357, 10.012, 8.642], [9.771, 6.56, 7.867], [8.337, 6.659, 9.929], [6.4, 3.652, 7.834], [5.002, 7.804, 5.791], [8.697, 2.614, 5.307], [0.132, 7.976, 10.175], [8.28, 0.032, 5.333], [8.585, 0.619, 10.125], [8.02, 7.214, 12.481], [0.368, 6.478, 12.952], [8.752, 0.011, 8.744], [7.066, 2.08, 13.119], [2.998, 6.08, 13.553], [6.719, 10.214, 5.738], [3.318, 1.574, 5.479], [5.481, 2.404, 7.263], [10.093, 4.113, 11.457], [9.815, 0.58, 12.894], [8.514, 4.124, 5.864], [1.886, 9.993, 10.347], [6.064, 8.851, 5.113], [6.19, 3.757, 10.983], [5.878, 6.737, 11.003], [1.253, 4.799, 7.574], [1.91, 6.562, 12.442], [6.237, 2.327, 21.176], [6.239, 0.561, 17.631], [7.702, 2.324, 22.568], [5.349, 9.043, 17.516], [2.219, 5.612, 16.358], [0.984, 5.827, 21.179], [0.984, 9.331, 21.175], [0.987, 2.33, 21.185], [8.96, 9.34, 20.978], [3.748, 7.581, 22.934], [5.015, 0.397, 19.273], [10.34, 5.94, 17.323], [2.291, 4.289, 18.607], [6.554, 4.072, 22.998], [3.711, 9.341, 20.979], [4.495, 2.212, 15.241], [7.626, 4.093, 19.203], [3.746, 4.079, 22.945], [5.124, 7.575, 21.469], [7.707, 5.824, 22.567], [4.966, 4.385, 19.327], [1.309, 7.58, 22.987], [8.962, 2.328, 20.986], [5.118, 0.577, 21.468], [7.154, 5.093, 14.904], [5.027, 4.276, 15.308], [2.454, 7.578, 18.424], [10.368, 0.58, 21.47], [5.373, 0.405, 15.721], [3.928, 6.074, 15.256], [3.792, 9.312, 18.905], [6.56, 7.575, 22.994], [3.505, 5.781, 18.893], [1.196, 7.459, 16.763], [7.707, 9.329, 22.564], [6.118, 3.935, 17.795], [4.991, 2.338, 17.224], [9.95, 7.568, 19.353], [2.456, 5.827, 22.564], [6.234, 9.326, 21.179], [2.455, 2.328, 22.573], [8.994, 4.079, 22.942], [7.467, 5.173, 16.867], [1.303, 0.577, 22.997], [0.425, 3.523, 15.335], [0.586, 1.869, 17.115], [4.893, 7.486, 19.432], [7.599, 7.486, 18.439], [8.994, 0.576, 22.943], [0.038, 9.412, 17.29], [5.579, 1.792, 13.668], [8.848, 5.839, 18.764], [6.551, 0.577, 22.993], [2.606, 1.706, 15.041], [3.745, 0.58, 22.941], [1.306, 4.081, 22.999], [10.372, 7.58, 21.466], [8.705, 2.3, 18.943], [8.89, 9.305, 18.761], [10.37, 4.077, 21.473], [8.107, 9.909, 16.901], [8.961, 5.83, 20.982], [8.999, 7.581, 22.935], [3.714, 5.825, 20.982], [2.456, 9.332, 22.563], [3.712, 2.332, 20.987], [5.119, 4.073, 21.473], [10.099, 3.925, 18.96], [6.235, 5.823, 21.182], [0.872, 4.155, 17.292], [2.502, 10.4, 17.98], [10.213, 0.587, 19.292], [7.453, 2.301, 17.389], [0.189, 1.64, 12.047], [5.912, 7.452, 17.98], [0.889, 1.815, 15.335], [3.987, 9.521, 15.367], [9.538, 7.335, 13.833], [8.285, 8.746, 14.36], [6.838, 8.092, 13.562], [2.171, 3.163, 11.572], [10.236, 4.192, 13.496], [2.882, 7.889, 15.605], [7.685, 0.461, 19.174], [4.917, 6.114, 17.285], [10.302, 0.528, 14.558], [0.876, 0.373, 17.977], [9.354, 9.486, 15.642], [5.941, 6.81, 14.538], [8.834, 5.918, 14.597], [7.594, 3.334, 14.042]]}, "structure_after_r2SCAN": {"cell_angstrom": [10.5, 10.5, 28.0], "elements": "O O O O Si O Si O O O O O Si O O Si Si Si O Si Si O O O Si O Si O O Si O O O Si O O O O O Si Si O O Si O O O O O Si Si O O O O O O Si Si O Si O O O Si Si O O Si O O Si O Hf Hf O O O O O O O O O O O O Hf O O Hf Hf O O O Hf Hf O O Hf O Hf Hf O Hf Hf Hf Hf O O Hf O Hf O O O O O O O O O O Hf O O O O Hf Hf Hf Hf O O O O Hf O Hf O O Hf O O O O Al Al Hg Al O Al O Hg O O O O Al Al O O O", "tags": "0100111100100001010001101111000100100000111011001000101111110001101011012121122222111221122212221112111211211122221211112111212221121222222121111111111111111111111", "positions_angstrom": [[7.958, 3.794, 7.361], [6.314, 8.848, 9.771], [5.118, 6.359, 5.061], [9.864, 5.05, 5.81], [3.066, 9.28, 9.38], [0.73, 2.852, 9.434], [3.116, 4.134, 10.794], [5.633, 8.636, 12.44], [9.252, 0.925, 7.512], [0.346, 1.408, 5.379], [4.633, 3.974, 11.355], [6.62, 9.999, 7.375], [1.799, 3.466, 8.323], [5.679, 4.941, 7.15], [5.818, 0.955, 5.202], [0.949, 8.839, 11.203], [1.825, 1.175, 6.057], [5.376, 8.136, 10.93], [1.164, 7.209, 6.268], [4.845, 2.131, 5.753], [5.746, 4.946, 5.517], [6.332, 3.697, 9.394], [6.743, 2.224, 11.459], [1.703, 10.051, 6.062], [0.605, 2.773, 11.064], [3.879, 8.19, 10.287], [7.425, 6.218, 11.144], [7.228, 4.696, 11.628], [5.318, 7.782, 7.391], [0.31, 5.913, 6.842], [3.46, 8.271, 5.716], [2.372, 5.57, 11.027], [8.858, 8.914, 8.541], [5.643, 9.071, 8.324], [1.991, 7.976, 12.096], [2.117, 8.838, 8.141], [7.311, 4.863, 5.052], [4.976, 3.59, 5.001], [1.847, 2.175, 7.345], [2.095, 8.552, 6.543], [9.44, 7.494, 9.142], [10.302, 9.445, 12.193], [8.241, 0.69, 12.949], [9.296, 1.217, 5.883], [10.45, 7.768, 15.116], [3.133, 3.844, 9.168], [4.357, 10.012, 8.642], [9.771, 6.56, 7.867], [8.337, 6.589, 9.885], [6.4, 3.652, 7.834], [5.002, 7.804, 5.791], [8.697, 2.614, 5.307], [0.173, 7.886, 10.121], [8.28, 0.032, 5.333], [8.944, 0.593, 10.182], [7.98, 7.063, 12.404], [0.296, 6.295, 12.801], [8.917, 0.004, 8.783], [7.052, 1.816, 12.997], [2.88, 5.773, 13.48], [6.719, 10.214, 5.738], [3.318, 1.574, 5.479], [5.481, 2.404, 7.263], [10.044, 3.909, 11.448], [9.823, 0.381, 12.814], [8.514, 4.124, 5.864], [1.926, 9.898, 10.389], [6.064, 8.851, 5.113], [6.18, 3.63, 10.972], [5.873, 6.601, 10.851], [1.253, 4.799, 7.574], [1.853, 6.369, 12.369], [6.166, 1.905, 21.029], [6.184, 0.168, 17.49], [7.631, 1.902, 22.421], [5.292, 8.644, 17.359], [2.213, 5.22, 16.313], [0.913, 5.405, 21.032], [0.913, 8.909, 21.028], [0.916, 1.908, 21.038], [8.889, 8.918, 20.831], [3.677, 7.159, 22.787], [4.955, -0.017, 19.12], [10.297, 5.534, 17.191], [2.228, 3.884, 18.566], [6.483, 3.65, 22.851], [3.64, 8.919, 20.832], [4.476, 1.841, 15.089], [7.562, 3.673, 19.065], [3.675, 3.657, 22.798], [5.053, 7.153, 21.322], [7.635, 5.402, 22.42], [4.911, 3.975, 19.166], [1.238, 7.158, 22.84], [8.891, 1.906, 20.839], [5.047, 0.155, 21.321], [7.095, 4.804, 14.79], [4.988, 3.919, 15.162], [2.387, 7.182, 18.331], [10.297, 0.158, 21.323], [5.33, 0.017, 15.55], [3.859, 5.705, 15.161], [3.738, 8.899, 18.762], [6.488, 7.153, 22.847], [3.457, 5.375, 18.748], [1.128, 7.08, 16.686], [7.636, 8.907, 22.417], [6.084, 3.543, 17.652], [4.959, 1.951, 17.067], [9.901, 7.159, 19.196], [2.385, 5.405, 22.417], [6.162, 8.904, 21.032], [2.384, 1.906, 22.426], [8.923, 3.657, 22.794], [7.439, 4.818, 16.751], [1.231, 0.155, 22.85], [0.417, 3.194, 15.257], [0.57, 1.502, 17.014], [4.848, 7.081, 19.281], [7.545, 7.101, 18.308], [8.922, 0.154, 22.796], [-0.017, 9.041, 17.187], [5.579, 1.448, 13.513], [8.788, 5.435, 18.613], [6.48, 0.155, 22.846], [2.582, 1.374, 14.915], [3.673, 0.158, 22.794], [1.235, 3.659, 22.852], [10.3, 7.158, 21.319], [8.647, 1.888, 18.804], [8.82, 8.901, 18.64], [10.299, 3.654, 21.326], [8.056, 9.542, 16.802], [8.89, 5.408, 20.835], [8.927, 7.159, 22.788], [3.643, 5.403, 20.835], [2.384, 8.91, 22.416], [3.64, 1.91, 20.84], [5.047, 3.651, 21.326], [10.033, 3.532, 18.847], [6.164, 5.401, 21.035], [0.842, 3.762, 17.229], [2.446, 9.981, 17.827], [10.158, 0.187, 19.159], [7.415, 1.896, 17.236], [0.256, 1.469, 12.06], [5.867, 7.064, 17.833], [0.876, 1.491, 15.236], [3.92, 9.145, 15.247], [9.47, 7.085, 13.726], [8.239, 8.48, 14.309], [6.78, 7.85, 13.531], [2.174, 3.034, 11.536], [10.222, 3.958, 13.479], [2.825, 7.512, 15.541], [7.614, 0.071, 19.053], [4.884, 5.721, 17.147], [10.26, 0.254, 14.483], [0.832, -0.009, 17.86], [9.328, 9.162, 15.566], [5.887, 6.52, 14.446], [8.754, 5.65, 14.449], [7.553, 3.05, 13.948]]}, "run_times": ["melt and quench of 2 cells with the learned potential PET-MAD, 64 runs (163 atoms): 2,232 to 5,127 s each on 4 vCPUs (AMD EPYC, Intel Xeon).", "r²SCAN relaxation, 123 runs (163 atoms): 96 to 1,731 s each on 16 vCPUs (AMD EPYC, Intel Xeon).", "HSE06 single point, 3 runs (163 atoms): 412 to 767 s each on 16 vCPUs (AMD EPYC, Intel Xeon)."]}